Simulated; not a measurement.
{"formula": "Ir2CoGa", "space_group": "Fm-3m", "property": "Bader charges", "method": {"name": "r²SCAN, with Bader's analysis of the density", "program": "our DFT code", "known_error": "In our tests on over 100 crystals, our DFT code's and VASP's mean charges of an element differed by 0.01 e in the median, and by about 0.3 e at most, in perchlorates, where our DFT code's match a calculation with all the electrons."}, "notes": ["A Bader charge is not an oxidation state: in a salt it's usually smaller, and in an alloy it also counts how the atoms share the space.", "Our own script averages the atoms' charges, and gives any maximum of the density on a bond between two like atoms of a non-metal or metalloid to those atoms.", "Electrons between the atoms, as in an electride, count as an atom's unless the density has a maximum there.", "The values leave out spin–orbit coupling.", "The remaining notes are on the crystal's structure and ground state.", "r²SCAN puts the magnetic metals Cr, Fe and Co too low in energy beside many of their compounds, so one that has been made can seem unstable, most of all where that element is among its competing phases.", "r²SCAN can give a metal moments that are too large, or that the real one lacks, and can choose the wrong order."], "values": {"mean_charges_e": {"Ir": -0.72, "Co": 0.58, "Ga": 0.86}, "mean_basin_volumes_Å3": {"Ir": 17.2, "Co": 9.4, "Ga": 9.5}}, "structure": {"cell": {"a": 5.974}, "sites": [["Ir", "8c", 0.25, 0.25, 0.25], ["Co", "4a", 0, 0, 0], ["Ga", "4b", 0.5, 0.5, 0.5]], "relaxed_in": "r²SCAN", "starting_structure": "a calculated one from the Alexandria database"}, "ground_state": {"method": "r²SCAN", "program": "our DFT code", "energy_above_hull_meV_per_atom": 33, "magnetic_order": "ferromagnetic"}, "run_times": {"this_property": ["Our DFT code, r²SCAN single point with Bader charges (4 atoms, 16×16×16 k-mesh, spin-polarised): 38 s on 4 vCPUs (AMD EPYC)."]}}